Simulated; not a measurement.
{"formula": "InVO4", "space_group": "Cmcm", "property": "point defect", "of": {"defect": "interstitial O"}, "method": {"name": "r²SCAN supercell at one k-point, searched from several starting structures in PBEsol, corrected for its size, and set against HSE06's band edges", "program": "VASP 6.6.1, with our DFT code for the band edges and the permittivity, our DFT code for the search for higher spins, and pydefect 0.10.1 for the correction", "known_error": "This sort of defect wasn't checked systematically, but donors' levels deeper than 0.1 eV were 0.4 eV from measured ones on average, and anion vacancies' 0.6 eV; formation energies were 0.5 eV off for Schottky and Frenkel pairs, nearly all in halides, and a like calculation of neutral oxygen vacancies was 0.8 eV off."}, "notes": ["Charges from +2 to −2 were calculated, in a supercell of 72 atoms whose images lie 9.6 Å apart. There, at one mean-value k-point, away from Γ, VASP relaxed 16 defect structures with PBEsol, and then, with r²SCAN, the best at each charge that the defect held. A relaxation stops, often at its first step in the second functional, once it is predicted to gain under 4 meV more in the first or 8 meV in the second, and that gain is counted. One that runs out of steps may have up to 50 meV left. The size correction (after Kumagai and Oba) uses a static permittivity of 7.9 to 10.8 by axis.", "O₂ is taken as no richer than at 1000 K and 1 bar, and all else is at 0 K.", "The remaining notes are on the crystal's structure and ground state.", "In our tests on thirteen oxides of pentavalent V, the gap in r²SCAN was from 13% narrower than the measured one to 30% wider, and more often wider."], "structure": {"cell": {"a": 5.745, "b": 8.523, "c": 6.645}, "sites": [["In", "4a", 0, 0, 0], ["V", "4c", 0, 0.3599, 0.25], ["O", "8f", 0, 0.248, 0.0458], ["O", "8g", 0.2431, 0.9752, 0.25]], "relaxed_in": "r²SCAN", "starting_structure": "a measured one from the Crystallography Open Database"}, "values": {"host_band_gap_eV": 4.71, "stable_charges": null, "transition_levels": [{"charges": "+2/+1", "above_valence_band_eV": null, "below_conduction_band_eV": null}, {"charges": "+1/0", "above_valence_band_eV": 1.69, "below_conduction_band_eV": 3.02}, {"charges": "0/-1", "above_valence_band_eV": 3.31, "below_conduction_band_eV": 1.4}, {"charges": "-1/-2", "above_valence_band_eV": 3.38, "below_conduction_band_eV": 1.33}], "formation_energy_with_fermi_level_at_valence_band_top_eV": {"+2": 0.89, "+1": 1.05, "0": 2.75, "-1": 6.06, "-2": 9.44}, "formation_energy_with_fermi_level_in_mid_gap_eV": 2.75, "growth_for_these_energies": {"favours_the_defect": "most", "chemical_potentials_from_elements_at_0_K_eV": {"O": -1.1}, "in_equilibrium_with": ["O₂ gas at 1000 K and 1 bar"]}, "opposite_growth": {"chemical_potentials_from_elements_at_0_K_eV": {"O": -2.26}, "in_equilibrium_with": ["solid In₂O₃ from the Materials Project", "solid V₅O₉"], "adds_to_formation_energy_eV": 1.16}, "unpaired_electrons": {"+2": 2, "+1": 1, "0": 0, "-1": 1, "-2": 0}, "capture_of_a_carrier": {"charge_before": 1, "captures": "electron", "zero_phonon_line_eV": 3.02, "relaxation_energy_eV": 1.21, "mean_phonon_energy_meV": 76, "huang_rhys_factor": null, "classical_barrier_to_nonradiative_capture_eV": null, "emission_peak_if_radiative_eV": 1.81, "emission_width_at_300_K_eV": 0.75}}, "ground_state": {"method": "r²SCAN", "program": "our DFT code", "energy_above_hull_meV_per_atom": 0, "magnetic_order": "none"}, "notes_on_the_results": {"notes": ["Aligned by the mean electrostatic potential, HSE06's valence-band top lies 0.67 eV below r²SCAN's, and its conduction-band bottom 0.47 eV above r²SCAN's, whose gap is 3.57 eV with the supercell's settings. Unless it is said below, a deep level stays put while those edges move, so its depth changes by that edge's shift.", "At a charge of −2, it has 2 V at 1.91 Å and 1 In at 2.30 Å. At a charge of −1, with one unpaired electron and 70% of the atoms' spin on one O, it has 2 V at 2.05 Å, 4 O at 2.31 to 2.37 Å and 1 In at 2.35 Å. At a charge of 0, it has 1 O at 1.46 Å. At a charge of +1, with one unpaired electron and 85% of the atoms' spin on two O, it has 1 O at 1.33 Å. At a charge of +2, with two unpaired electrons and 72% of the atoms' spin on two O, it has 1 O at 1.27 Å.", "From its element at 0 K, whatever else that would form, it costs 1.10 eV less.", "Where a closed shell's last filled and first empty orbitals lay close in energy and were at least partly localised, our DFT code relaxed it in r²SCAN both without spin and as a triplet. For the charge of +2, where they lay 0.18 eV apart, the triplet was then relaxed in VASP too, and there it lies 0.35 eV lower than the closed shell, and so takes its place. No state with opposed spins and no net moment was sought.", "At a charge of +1 the defect can capture an electron from the conduction-band bottom, which frees 3.02 eV. The atoms then move, and give 1.21 eV to phonons, so the emission peaks at 1.81 eV. Of that relaxation, 0.28 eV is the correction for the cell's size, mostly for the ions' polarisation beyond it. The motion and its forces are only those within the cell. By the forces that set off that motion, the phonons' mean energy is 76 meV. That makes the band 0.71 eV wide at half its height in the cold, and 0.75 eV at 300 K. The classical barrier to capture and the Huang–Rhys factor are too sensitive to the small forces that were left on the initial structure to be given. Any error in HSE06's gap passes into these energies. Stiff modes rule the phonons' mean energy, and far softer ones may rule the atoms' motion, so a Huang–Rhys factor made from that energy couldn't be trusted. The electron is taken from its band's edge, though by this method it first traps itself in this crystal, by 0.50 eV, which would lower the zero-phonon line by as much. In our tests in GaN, this method's emission peaks were 0.15 to 0.9 eV too low.", "This method gives each carrier all of its band edge's move from r²SCAN to HSE06, or none of it, though a carrier may really take a part. Carriers that several atoms near the defect share are given none, which may leave the calculated state too low at a charge of +2. That leaves the list of stable charges and the level (+2/+1) unsettled.", "These numbers aren't settled, and are only for information. The charges that came out stable are +2, +1, 0, −1 and −2. Counted from the valence-band top, the runs put the level (+2/+1) at 0.17 eV.", "By this method, the last hole at a charge of +2 is bound hardly more deeply, if at all, than one that traps itself in the perfect crystal, which gains 0.33 eV with its self-interaction avoided. So it may belong or pass to the host, and that charge may not be stable. The charge −1 is stable by only 0.03 eV, which is within this method's error, so it may not be stable at all. Each charge's spin was chosen in PBEsol, unless a triplet was run as above, and at a k-point that splits degenerate levels, so a higher one may be the true one. Only its likeliest places were calculated, so a lower one may have been missed. Only the nearest neighbours are listed, so longer bonds may be left out. In such a compound of V, HSE06's gap may be too wide as well as too narrow, and the levels' depths err with it. The edges' error also passes into the formation energies of charged states, and of those with a shallow or localised carrier."]}, "run_times": {"this_property": ["Our DFT code, r²SCAN single point (12 atoms, 60 k-points): 9 s on 4 vCPUs (Intel Xeon Platinum 8375C).", "Our DFT code, HSE06 single point with band energies (12 atoms, 45 k-points, bands at 1 k-point): 47 s on 16 vCPUs (Intel Xeon).", "Our DFT code, r²SCAN single point with band energies (12 atoms, 180 k-points, bands at 4 k-points): 18 s on 4 vCPUs (Intel Xeon).", "Our DFT code, r²SCAN DFPT Γ-point phonons, permittivity and Born charges with their ground state (12 atoms, 60 k-points, further k-points of its own for the field's response): 28 s on 16 vCPUs (AMD EPYC).", "pydefect, finite-size charge corrections, 18 runs: 2 to 7 s each on 4 vCPUs (AMD EPYC), summing to 46 s.", "Our DFT code, r²SCAN relaxation of a supercell's atoms, to compare its spins, 2 runs (73 atoms, 1 k-point): 4.9 min (6 steps) and 23 min (spin-polarised, 12 steps) on 4 vCPUs (Intel Xeon).", "Its runs, timed or not, include those on the perfect crystal, and any on an element, but not those behind its hull of competing phases."]}}